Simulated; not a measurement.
{"fragment": "CHCCH", "formula": "C3H2", "face": "TiN(100)", "about": "Part of a network of reactions for the thermal atomic layer deposition of TiN on itself. The slab was cut from the crystal at rev-vdW-DF2's lattice (a = 4.230 Å), and is 6.4 Å thick, with its lowest 50% of atoms held and N and Ti outermost. In rev-vdW-DF2 it had the lowest surface energy of 6 endings with the film's own formula, of 6 low-index faces that aren't polar, each in its smallest cell. In rev-vdW-DF2's tests of this slab with Cl, CO and an adatom, a finer k-mesh than the energies' moved an energy of adsorption by up to 0.03 eV (1.4%), a wider cell (where the site was the same) by 0.010 eV (0.5%), and more held layers by 0.12 eV (6.2%), where the percentages are of those energies' mean size. Its low work function can bring the program's warning of density in the vacuum, but 7.5 Å more vacuum moved the energies of NH₃, NH₂ and Br by under 0.001 eV (0.1% of their binding). Vibrations are taken on a rigid slab, so by the reduced mass the stretch of a bond to one of its N, other than H's, can be a quarter or more too low.", "method": "Plane-wave PAW DFT. rev-vdW-DF2 made the structures and vibrations, from starts that learned potentials proposed, and r²SCAN+rVV10, optB88-vdW and RPBE are single points on those structures. optB88-vdW is close kin to rev-vdW-DF2, so their agreement shows little, and RPBE has no dispersion, so it binds large fragments too weakly. A star marks what is adsorbed. Each fragment is alone in its cell on a clean face, where a film that grows is crowded and rough. Energies are electronic, with no zero-point energy unless they say so. The slab is Ti48N48, with its lowest 48 atoms held, in a cell of 1.07 nm² by 22.5 Å, with a dipole correction. Its k-mesh is 2×2 shifted for structures and 3×3 for energies, which are extrapolated from a Gaussian smearing of 0.2 eV. Each energy had a search for lower electronic states. rev-vdW-DF2's also tested for a magnet, and the other methods have spin only where it found one. Free molecules and solids were relaxed in rev-vdW-DF2 too, in cells and meshes of their own, and each method has one cutoff for them and the slab. Atoms count as bonded within 1.22 times the sum of their covalent radii plus 0.1 Å, and hollows of different stacking aren't told apart. Wavenumbers are with the slab held still, so by the reduced mass the stretch of a bond to one of its atoms is too low, by up to about half where that atom is much the lighter.", "search": "The learned potential PET-MAD relaxed 112 starts, which were made by docking it at random sites. It then tried 64 changes to the lowest. Another learned potential relaxed 144 more starts. DFT relaxed 3 of the proposed structures.", "known_errors": ["Against 9 binding energies of H, O and small molecules on Ru, Rh and Ir, derived from measurements, the mean absolute error was 0.33 eV (29% of the mean size) in rev-vdW-DF2, 0.49 (43%) in r²SCAN+rVV10, 0.33 (29%) in optB88-vdW and 0.29 (25%) in RPBE. In rev-vdW-DF2, all of them were too strong. RPBE's error is mostly that of NH₃ and two alkanes, which it binds too weakly or not at all. In rev-vdW-DF2, 7 differences between them of over 0.2 eV (0.61 on average) were 25% off, and 100% had the right sign. So rev-vdW-DF2 missed our pass mark (0.2 eV and 25%, with differences under 50% off and 85% right in sign). Trends between faces are barely tested. No measured case had a halogen, a precursor or a large ligand, or was on Mo or a compound.", "A random 75 early fragments were searched again, about three times as hard and from another seed. In rev-vdW-DF2 that found a state over 0.1 eV lower (3% of a mean formation energy) in 6 of them, by at most 0.8 eV. The larger ones among them had had about 50 to 65 starts on PET-MAD, where later ones have 112."], "first_starts_that_became_something_else_on_PET-MAD": {"cyclo[CCHCH]*": 1}, "formation_energy_eV": {"reaction": "3 CH4(g) → CHCCH* + 5 H2(g)", "rev-vdW-DF2": 5.2, "r²SCAN+rVV10": 5.45, "optB88-vdW": 4.99, "RPBE": 5.96, "range": "0.97 eV, 18% of their mean size (0.46 eV without RPBE)", "signs": "agree"}, "in_rev-vdW-DF2": {"bonded": "C to 1 Ti (×2)", "bonds_to_the_slab_Å": {"C1–Ti(s)": [2.14], "C4–Ti(s)": [2.14]}, "own_bonds_Å": {"C1–H2": 1.09, "C1–C3": 1.31, "C3–C4": 1.31, "C4–H5": 1.09}, "bader_charge_e": -0.91, "bader_charges_e": {"C1": -0.32, "H2": 0.06, "C3": -0.39, "C4": -0.32, "H5": 0.06}, "work_function_eV": {"clean": 3.17, "with_it": 3.73}, "d_band_centre_of_the_bonded_atoms_when_clean_eV": 0.79, "largest_move_of_a_slab_atom_Å": 0.26, "wavenumbers_cm-1": "109 148 171 334 371 440 482 524 561 815 897 1142 1770 3082 3084", "poses_and_their_eV_above_it_on_the_structures_mesh": [["C to 1 Ti (×2)", 0.0], ["C to 1 Ti (×2)", 0.03]], "structure_Å": "C1 0.00 0.00 2.24; H2 0.85 -0.03 2.91; C3 -1.08 0.72 2.39; C4 -2.17 1.44 2.24; H5 -3.02 1.47 2.92; Ti(s) 0.14 -0.11 0.11; Ti(s) -2.31 1.56 0.11"}, "run_times": ["a search for a fragment's poses with the learned potential PET-MAD (101 atoms): 347 s on 16 vCPUs (AMD EPYC).", "relaxations with a learned potential, and not DFT (101 atoms): 17 s on one shared H100.", "rev-vdW-DF2 relaxation of a slab, 4 runs (96 to 101 atoms): 72 to 384 s each on 16 vCPUs (AMD EPYC, Intel Xeon).", "rev-vdW-DF2 single point on a slab, with a search for lower electronic states, 3 runs (96 to 101 atoms): 50 to 366 s each on 16 vCPUs (AMD EPYC, Intel Xeon).", "r²SCAN+rVV10 single point on a slab, with a search for lower electronic states, 2 runs (96 to 101 atoms): 131 to 464 s each on 16 vCPUs (AMD EPYC, Intel Xeon).", "optB88-vdW single point on a slab, with a search for lower electronic states, 2 runs (96 to 101 atoms): 105 to 120 s each on 16 vCPUs (Intel Xeon).", "RPBE single point on a slab, with a search for lower electronic states, 2 runs (96 to 101 atoms): 39 to 47 s each on 16 vCPUs (AMD EPYC, Intel Xeon).", "rev-vdW-DF2 force constants of an adsorbate by finite differences in the DFT code (101 atoms): 903 s on 16 vCPUs (Intel Xeon)."]}